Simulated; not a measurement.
{"formula": "MgAlCrS4", "space_group": "Imma", "property": "Bader charges", "method": {"name": "r²SCAN, with Bader's analysis of the density", "program": "our DFT code", "known_error": "In our tests on over 100 crystals, our DFT code's and VASP's mean charges of an element differed by 0.01 e in the median, and by about 0.3 e at most, in perchlorates, where our DFT code's match a calculation with all the electrons."}, "notes": ["Sites are numbered by element in the order of the structure's list, and are given only where an element's atoms differ by 0.05 e or more.", "A Bader charge is not an oxidation state: in a salt it's usually smaller, and in an alloy it also counts how the atoms share the space.", "Our own script averages the atoms' charges, and gives any maximum of the density on a bond between two like atoms of a non-metal or metalloid to those atoms.", "The remaining notes are on the crystal's structure and ground state.", "r²SCAN can choose the wrong magnetic order, or give one to a crystal that really has none."], "caution": "The crystal's structure or ground state is in some doubt; see the notes after the results.", "structure": {"cell": {"a": 7.103, "b": 7.195, "c": 10.174}, "sites": [["Mg", "4c", 0.25, 0.25, 0.25], ["Al", "4e", 0, 0.25, 0.6363], ["Cr", "4a", 0, 0, 0], ["S", "8h", 0, 0.0055, 0.2375], ["S", "8i", 0.2357, 0.25, 0.9989]], "relaxed_in": "r²SCAN", "starting_structure": "a calculated one from the Alexandria database"}, "values": {"mean_charges_e": {"Mg": 1.7, "Al": 2.34, "Cr": 1.45, "S": -1.37}, "charges_of_unlike_sites_e": {"S1": -1.45, "S2": -1.29}, "mean_basin_volumes_Å3": {"Mg": 5.3, "Al": 5.5, "Cr": 9.9, "S": 27.3}}, "ground_state": {"method": "r²SCAN", "program": "our DFT code", "energy_above_hull_meV_per_atom": 35, "magnetic_order": "antiferromagnetic"}, "notes_on_the_results": {"notes": ["The remaining notes are on the crystal's structure and ground state.", "Another structure of this formula, one from the Materials Project in space group Imma too but with its atoms arranged differently, lies 29 meV per atom below the crystal.", "Without a U, the gap in r²SCAN of a compound with moments on an open d shell can be several times too narrow."]}, "run_times": {"this_property": ["Our DFT code, r²SCAN single point with Bader charges (28 atoms, 72 k-points, spin-polarised): 43 s on 16 vCPUs (AMD EPYC)."]}}